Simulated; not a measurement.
{"formula": "KNaIrBr6", "space_group": "P312", "property": "band gap", "method": {"name": "HSE06, without phonons or spin–orbit coupling", "program": "The DFT code (and the DFT code for the ground state's spin–orbit coupling)", "known_error": "In our one test on a magnet of a 4d or 5d metal HSE06's gap was about 2 eV wider than the measured one, and in 44 magnetic insulators of 3d metals it missed by 0.7 eV on average."}, "notes": ["The least direct gap is taken within one spin.", "HSE06 with spin–orbit coupling isn't set up here for magnets.", "Spin–orbit coupling, which is left out, may change this gap.", "An atomic sphere holds only a third to three quarters of a 4d or 5d ion's spin.", "The remaining notes are on the crystal's structure and ground state.", "The ground state's two gaps alone don't show whether spin–orbit coupling has inverted the bands.", "Without a U, r²SCAN+rVV10 can turn an insulating oxide or halide with moments into a metal.", "The magnetic orders were compared without spin–orbit coupling, which is strong on Ir, and can change which is lowest.", "r²SCAN+rVV10 can give a metal moments that are too large, or that the real one lacks, and can choose the wrong order."], "caution": "The crystal's structure or ground state is in some doubt; see the notes after the results.", "values": {"band_gap_eV": 0.69, "gap_type": "indirect", "valence_top_at": "M", "conduction_bottom_at": "Γ", "least_direct_gap_eV": 0.89, "least_direct_gap_at": "M", "band_gap_with_spin_orbit_eV": null, "sizes_of_the_largest_moments_within_atomic_spheres_μB": {"Ir": 0.62}}, "structure": {"cell": {"a": 7.13, "c": 6.494}, "sites": [["K", "1a", 0, 0, 0], ["Na", "1d", "1/3", "2/3", 0.5], ["Ir", "1f", "2/3", "1/3", 0.5], ["Br", "6l", 0.3894, 0.0445, 0.7214]], "relaxed_in": "r²SCAN+rVV10", "starting_structure": "a calculated one from the Alexandria database"}, "ground_state": {"method": "r²SCAN+rVV10", "program": "The DFT code, and the DFT code for spin–orbit coupling, in r²SCAN's locally collinear form", "energy_above_hull_meV_per_atom": 90, "band_gap_eV": 0.0, "band_gap_with_spin_orbit_eV": 0.22, "magnetic_order": "ferromagnetic", "kind_of_order_is_decided_in_this_method": false}, "notes_on_the_results": {"notes": ["Both edges belong to the minority spin.", "The structure was relaxed as a metal's, since r²SCAN+rVV10 leaves it no gap.", "The remaining notes are on the crystal's structure and ground state.", "The magnetic order is undecided, since the lowest states are too close to rank with confidence.", "The Ir ions lie on a symmetry axis and, by a rough count from the net moment, may have their d level partly filled. Uniform strains that split it led to no clearly lower state, but no run started from a Jahn–Teller distortion that alternates from ion to ion. So r²SCAN+rVV10 could have missed a gap that needs such a distortion, or an order of the orbitals or charges.", "Spin–orbit coupling takes the ground state's largest spin moment from 0.50 to 0.06 μB.", "The run with the coupling has a gap of 0.22 eV, and the ground state has none without it, where one under 0.05 eV counts as none.", "With spin–orbit coupling, Ir's spin density can point many ways within each atom, and r²SCAN has no unique form for that. The run with it takes the locally collinear form, which follows the spin's direction at each point. The gap and Ir's spin can depend strongly on that choice, and on the code. The projected form, which is the DFT code's default and takes only the spin along one axis, tends to give narrower gaps, and the multicollinear form wider ones. None is known to be the most accurate."]}, "run_times": {"this_property": ["HSE06 single point with band energies, 2 runs (9 atoms, 80 k-points, spin-polarised): 1.9 min (bands at 10 k-points) and 2.3 min (bands at 6 k-points) on 16 vCPUs (Intel Xeon).", "PBEsol+U single point (9 atoms, 12 k-points, spin-polarised): 8 s on 4 vCPUs (Intel Xeon).", "HSE06 single point (9 atoms, 80 k-points, spin-polarised): 23 s on 16 vCPUs (Intel Xeon).", "Together these used 73 vCPU-minutes."]}}